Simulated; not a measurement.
{"formula": "La4RhAg3", "space_group": "P4/mmm", "property": "relaxed structure and formation energy", "method": {"name": "r²SCAN", "program": "dft", "known_error": "On alloys and other crystals with few anions or none in our tests, it missed measured formation enthalpies by 0.05 eV per atom and volumes by 1.5% on average. Its competing phases and elements may have used any of our builds. Put on one zero, their energies agreed within 0.13 meV per atom in nine of ten, but about one magnetic run in fifty ended in another state."}, "notes": ["A learned potential took the relaxation's first steps, and DFT finished it. No distortion of lower symmetry was looked for, except any that an order of spins or orbitals brings, so the crystal may be unstable against one.", "The hull is built from a list of measured and predicted phases of these elements, in the same method. Most of those were relaxed by a learned potential and then loosely by DFT, which in a few left the potential's cell as it was.", "In our tests the cohesive energies of 22 transition metals missed by 0.4 eV per atom on average, and a compound carries its elements' errors in proportion.", "The states at the Fermi level are averaged over about 0.1 eV.", "A label such as La1 counts that element's sites, in the structure's order.", "The formation energy is relative to double hcp La, fcc Rh and fcc Ag.", "Our list of phases has no other structure of this formula, so none was compared."], "values": {"formation_energy_eV_per_atom": -0.37, "energy_above_hull_meV_per_atom": 46, "cohesive_energy_eV_per_atom": 4.09, "band_gap_eV": 0.0, "states_at_fermi_level_per_eV_per_atom": 0.86, "unenhanced_sommerfeld_coefficient_mJ_per_K2_per_mol_of_atoms": 2.03, "density_g_per_cm3": 7.72, "volume_Å3_per_atom": 26.41, "magnetic_order": "none", "dimensions_of_bonding": 3, "is_polar": false, "nearest_neighbours_Å": {"La–Rh": 3.11, "La–Ag": 3.27}, "neighbours": {"La1": "4 Rh at 3.11 Å, 6 La (1 at 3.33, 4 at 3.72 and 1 at 4.00 Å) and 4 Ag at 3.34 Å", "La2": "8 Ag (4 at 3.27 and 4 at 3.29 Å) and 6 La (4 at 3.72, 1 at 3.96 and 1 at 4.00 Å)", "Rh": "8 La at 3.11 Å, 4 Rh at 3.72 Å and 2 Ag at 3.72 Å", "Ag1": "8 La at 3.29 Å and 4 Ag at 3.72 Å", "Ag2": "8 La (4 at 3.27 and 4 at 3.34 Å), 4 Ag at 3.72 Å and 1 Rh at 3.72 Å"}, "lowest_mixture_of_other_formulas": [{"formula": "La2RhAg", "space_group": "P2_1/m", "share_of_atoms": 0.5, "formation_energy_eV_per_atom": -0.565, "structure_is_by_analogy": true}, {"formula": "LaAg", "space_group": "Pnma", "share_of_atoms": 0.5, "formation_energy_eV_per_atom": -0.268, "structure_is_by_analogy": true}], "energy_above_that_mixture_meV_per_atom": 46}, "structure": {"cell": {"a": 3.718, "c": 15.286}, "sites": [["La", "2g", 0, 0, 0.109], ["La", "2g", 0, 0, 0.3704], ["Rh", "1c", 0.5, 0.5, 0], ["Ag", "1d", 0.5, 0.5, 0.5], ["Ag", "2h", 0.5, 0.5, 0.2437]], "relaxed_in": "r²SCAN", "before_relaxation": {"source": "a calculated one from the Alexandria database", "space_group": "P4/mmm", "cell": {"a": 3.734, "c": 15.284}, "sites": [["La", "2g", 0, 0, 0.1086], ["La", "2g", 0, 0, 0.3701], ["Rh", "1c", 0.5, 0.5, 0], ["Ag", "1d", 0.5, 0.5, 0.5], ["Ag", "2h", 0.5, 0.5, 0.2433]]}}, "notes_on_the_results": {"notes": ["No lower state came from starting with parallel or opposed spins."]}, "run_times": {"relaxation_and_ground_state": ["The learned potential PET-MAD, first guess at the structure, which DFT may not use (8 atoms): 12 s on 4 vCPUs (AMD EPYC).", "r²SCAN single point, 12 runs: from 9 s (8 atoms, 200 k-points, light settings) to 63 s (16 atoms, 98 k-points, spin-polarised, light settings) on 4 vCPUs (AMD EPYC), summing to 5.0 min.", "r²SCAN single point (16 atoms, 128 k-points, spin-polarised, light settings): 25 s on 16 vCPUs (AMD EPYC).", "r²SCAN relaxation (8 atoms, 196 k-points, 6 steps): 25 s on 4 vCPUs (AMD EPYC).", "r²SCAN single point with band energies (8 atoms, 256 k-points, bands at 123 k-points): 9 s on 16 vCPUs (AMD EPYC).", "Together these used 31 vCPU-minutes."]}}